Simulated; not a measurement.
{"formula": "Ba3EuIr2O9", "space_group": "C2/c", "property": "magnetic ground state among collinear orders", "method": {"name": "r²SCAN", "program": "dft", "known_error": "On compounds whose moments are Eu's in our tests, it told rightly whether a magnet has a net moment or is an antiferromagnet in 40 of 65, gave a net moment to 25 of the 51 antiferromagnets, and gave moments to all 6 that have no magnetic order. Its competing phases and elements may have used any of our builds. Put on one zero, their energies agreed within 0.13 meV per atom in nine of ten, but about one magnetic run in fifty ended in another state."}, "notes": ["The moments are spins alone, and a site's is that within a sphere whose radius is about 0.4 of its atom's shortest bond.", "A label such as O1 counts that element's sites, in the structure's order.", "The values with spin–orbit coupling rest on a further run, with no atom moved and the spins started along c. All the others leave it out.", "The polarisation is averaged over about 0.1 eV.", "r²SCAN can make the volume of a compound of divalent Eu 5% too small. It also binds trivalent Eu too weakly, by about 0.6 eV for each Eu atom beyond its usual error, in our test against measurement.", "r²SCAN can choose the wrong magnetic order in a metal."], "caution": "Some of these results are doubtful; see the notes after them.", "structure": {"cell": {"a": 5.927, "b": 10.255, "c": 14.679, "beta": 91.03}, "sites": [["Ba", "4e", 0, 0.0012, 0.25], ["Ba", "8f", 0.0029, 0.3337, 0.5945], ["Eu", "4a", 0, 0, 0], ["Ir", "8f", 0.0078, 0.3335, 0.1656], ["O", "4e", 0, 0.4916, 0.25], ["O", "8f", 0.0187, 0.1786, 0.0895], ["O", "8f", 0.2135, 0.4115, 0.417], ["O", "8f", 0.2359, 0.2546, 0.2558], ["O", "8f", 0.2501, 0.0892, 0.9044]], "relaxed_in": "r²SCAN", "starting_structure": "a guess, made by putting other elements into another crystal's structure, and relaxing or resizing it with learned potentials"}, "values": {"magnetic_order": "ferromagnetic", "kind_of_order_is_decided_in_this_method": true, "net_moment_μB_per_formula_unit": 5.0, "magnetisation_T": 0.26, "site_moments_μB": {"Eu": 5.99, "Ir": -0.21, "O1": -0.07, "O2": -0.07, "O3": -0.07, "O4": -0.07, "O5": -0.05}, "spin_polarisation_at_fermi_level_percent": 91, "whole_band_gap_of_the_insulating_spin_eV": 0.41, "with_spin_orbit": {"sizes_of_spin_moments_μB": {"Eu": 5.95, "Ir": 0.19}, "net_spin_moment_μB_per_formula_unit": 5.09}, "without_it_on_the_same_k_points": {"sizes_of_spin_moments_μB": {"Eu": 5.99, "Ir": 0.21}, "net_spin_moment_μB_per_formula_unit": 5.0}, "list_of_orders": [{"order": "parallel spins", "energy_meV_per_magnetic_atom": 0}, {"order": "spins opposed in none of the Eu–Eu pairs at 5.92 Å and all at 7.34 Å", "energy_meV_per_magnetic_atom": 15.3}, {"order": "spins opposed in 2/3 of the Eu–Eu pairs at 5.92 Å and none at 7.34 Å", "energy_meV_per_magnetic_atom": 37}, {"order": "spins opposed in 2/3 of the Eu–Eu pairs at 5.92 Å and half at 7.34 Å", "energy_meV_per_magnetic_atom": 44}]}, "ground_state": {"method": "r²SCAN", "program": "dft", "energy_above_hull_meV_per_atom": 2}, "notes_on_the_results": {"notes": ["By their coarse meshes of k-points, the list's energies can be several meV off.", "Its Eu has a moment of about 6 μB, which marks it as trivalent, or nearly so. The real trivalent ion has no moment in its ground state, since its orbital moment, which is left out here, cancels its spin. r²SCAN also puts its one empty majority-spin 4f level at or just above the Fermi level, which closes any real gap or makes it far too narrow.", "This is the lowest state found from 14 collinear starts. The list's distances and energies, per Eu, are from rougher runs with fewer k-points, on the structure relaxed from parallel spins. With the two compared states relaxed and with the full k-points, the best other state lies 13.8 meV per Eu higher. The list leaves out further states, from +52 up.", "It is a half-metal, with its gap in the minority spin. The polarisation's average reaches an edge of that gap, so the polarisation isn't a half-metal's 100% in the other spin, and the crystal may only be near one. r²SCAN puts europium's filled 4f states too high, which often closes a gap, and then makes its magnetic order and spin polarisation unreliable. In that functional the crystal's electrons nearly fill whole bands, so the real one may well be a semiconductor.", "Spin–orbit coupling takes the ground state's density of states at the Fermi level from 0.26 to 0.38 per eV per atom."]}}